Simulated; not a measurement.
{"formula": "KYGeSe4", "space_group": "P2_1", "property": "orbital make-up of the electronic states", "method": {"name": "r²SCAN+rVV10, with Löwdin's projections of the states", "program": "our DFT code", "known_error": "In our tests on 61 crystals, our DFT code and VASP agreed within 0.05 eV on a centre and 1 point on a share nine times in ten, but another choice of orbitals often changes a share by 10 to 60% of itself, and typically moves a centre by 0.1 eV, or by 0.3 for an early metal's d and 0.7 for a metal's p."}, "notes": ["Our DFT code projects the states on free atoms' orbitals, made orthogonal by Löwdin's method, and our own script averages over energy, so counts and shares are approximate.", "A shell's centre is the mean energy of the middle 80% of its filled states, over all its element's atoms, and its marks are the means around their 10% and 90% points. Its count includes its share of the bonds, so a formally empty shell has one too.", "Energies are from the valence-band top, and states are counted down to −17 eV. A shell may have gaps between its marks, so its centre is a mean and needn't be a level. Weight in a distant band can pull a mark far out, and the centre too.", "The shares of the highest filled and the lowest empty state are means over any states that are degenerate with them. Those within 0.3 eV can differ, since a flatter band nearby can outweigh that state.", "The rest of the states lies in shells that aren't named, such as most elements' outer s, or in no orbital, as between the atoms. Most metals' empty p shells aren't projected on, so their neighbours' counts and shares take in part of that weight.", "The d shell of Y is wide enough to take in part of the neighbours' states, so its weight in the filled states can be too high.", "These states are calculated without spin–orbit coupling, which would split Se 4p.", "The remaining notes are on the crystal's structure and ground state.", "The gap in r²SCAN+rVV10 is typically 20 to 30% too narrow, by our tests."], "values": {"filled_shells": {"K 3p": {"electrons_per_atom": 6.0, "centre_eV": -13.33, "lower_mark_eV": -13.5, "upper_mark_eV": -13.1}, "Y 4d": {"electrons_per_atom": 1.7, "centre_eV": null, "lower_mark_eV": null, "upper_mark_eV": -0.7}, "Ge 4s": {"electrons_per_atom": 1.2, "centre_eV": -9.4, "lower_mark_eV": -13.8, "upper_mark_eV": -6.8}, "Ge 4p": {"electrons_per_atom": 2.3, "centre_eV": null, "lower_mark_eV": null, "upper_mark_eV": -2.3}, "Se 4p": {"electrons_per_atom": 4.6, "centre_eV": -1.86, "lower_mark_eV": -4.3, "upper_mark_eV": -0.5}}, "shares_within_0.3_eV_of_the_valence_band_top_percent": {"Se 4p": 93, "Y 4d": 4, "Ge 4p": 1, "the rest": 2}, "shares_within_0.3_eV_of_the_conduction_band_bottom_percent": {"Se 4p": 33, "Y 4d": 32, "Ge 4s": 27, "Ge 4p": 1, "the rest": 7}, "shares_of_the_highest_filled_state_percent": {"Se 4p": 92, "Y 4d": 5, "the rest": 2}, "shares_of_the_lowest_empty_state_percent": {"Se 4p": 33, "Ge 4s": 32, "Y 4d": 27, "the rest": 8}}, "structure": {"cell": {"a": 6.722, "b": 6.97, "c": 8.812, "beta": 107.97}, "sites": [["K", "2a", 0.2528, 0, 0.4404], ["Y", "2a", 0.2679, 0.9933, 0.947], ["Ge", "2a", 0.2799, 0.5285, 0.177], ["Se", "2a", 0.0623, 0.5968, 0.9179], ["Se", "2a", 0.077, 0.5323, 0.3475], ["Se", "2a", 0.4631, 0.2707, 0.7745], ["Se", "2a", 0.492, 0.2534, 0.2092]], "relaxed_in": "r²SCAN+rVV10", "starting_structure": "a calculated one from the Open Quantum Materials Database"}, "ground_state": {"method": "r²SCAN+rVV10", "program": "our DFT code", "energy_above_hull_meV_per_atom": 0, "magnetic_order": "none"}, "notes_on_the_results": {"notes": ["Part of Y 4d lies far down, among the s bands, which pull its lower mark down to −11.3 eV, and can pull its centre too, which comes out at −2.86 eV, so neither is given as a value.", "Part of Ge 4p lies far down, among the s bands, which pull its lower mark down to −12.3 eV, and can pull its centre too, which comes out at −5.52 eV, so neither is given as a value.", "The highest energy at which K 3p holds most of the states is −13.15 eV, and the next band begins 0.65 eV above that."]}, "run_times": {"this_property": ["Our DFT code, r²SCAN+rVV10 single point with density of states (14 atoms, 48 k-points, 504-point k-mesh for the density of states): 2.2 min on 16 vCPUs (Intel Xeon)."]}}